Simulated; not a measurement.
{"formula": "CaAuF6", "space_group": "P-1", "property": "a calculation that gave no result", "of": {"calculation": "magnetocrystalline anisotropy", "settings": {"functional": "r2SCAN", "self-consistent": false}}, "method": {"name": "magnetocrystalline anisotropy, for the crystal as relaxed in r²SCAN", "program": "dft"}, "notes": ["The remaining notes are on the crystal's structure and ground state.", "r²SCAN can choose the wrong magnetic order, or give one to a crystal that really has none."], "caution": "The crystal's structure or ground state is in some doubt; see the notes after the results.", "structure": {"cell": {"a": 4.227, "b": 5.304, "c": 5.658, "alpha": 74.63, "beta": 67.7, "gamma": 78.63}, "sites": [["Ca", "1a", 0, 0, 0], ["Au", "1h", 0.5, 0.5, 0.5], ["F", "2i", 0.1829, 0.2537, 0.5595], ["F", "2i", 0.1651, 0.6805, 0.7621], ["F", "2i", 0.4662, 0.7904, 0.1515]], "relaxed_in": "r²SCAN", "starting_structure": "a calculated one from the Alexandria database"}, "ground_state": {"method": "r²SCAN", "program": "dft", "energy_above_hull_meV_per_atom": 67, "magnetic_order": "antiferromagnetic"}, "notes_on_the_results": {"notes": ["The anisotropy is not settled, since second variation couldn't be solved, and self-consistent runs alone aren't made for an order of so low a symmetry. The finest k-mesh has 48 points, with a smearing of 0.05 eV.", "The remaining notes are on the crystal's structure and ground state.", "Without a U, the gap in r²SCAN of a compound with moments on an open d shell can be several times too narrow."]}, "run_times": {"this_calculation": ["r²SCAN single point with force-theorem magnetic anisotropy, stopped by an error (16 atoms, 48 k-points, spin-polarised): 24 s on 16 vCPUs (AMD EPYC).", "r²SCAN single point (16 atoms, 48 k-points, spin-polarised): 13 s on 16 vCPUs (AMD EPYC).", "pymatgen, Ewald sums of magnetic dipoles: 1 s on 4 vCPUs (AMD EPYC).", "Together these used 9.9 vCPU-minutes."]}}